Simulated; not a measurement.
{"material": "amorphous SiO₂/largely crystalline HfO₂ with an oxide layer of 75% Ce and 25% Ta", "family": "dipole layers between amorphous silica and largely crystalline hafnia", "design": {"dopant": "Ce", "codopant": "Ta", "share": 25}, "added_cations_1e14_per_cm2": {"Ce": 5.44, "Ta": 1.81}, "method": "Learned potentials made this structure. NEP89 quenched the two films, and PET-MAD relaxed them, and then, with every mass set to 25 u, melted the middle of the stack at 5000 K, held it at 3200 K for 4.5 ps, cooled it to 1400 K in 9 ps and then to 100 K, and relaxed it. r²SCAN at 500 eV (PAW, Γ point, dipole correction) then relaxed it for up to 12 steps, towards 0.12 eV/Å. Atoms tagged 0 stayed where the potentials put them, and those tagged 2 moved as one body. The undoped stacks' and crystalline oxides' values were calculated beforehand in the DFT code, with the same PAW files. A threshold shift is the vacuum step of a blank, which is the same stack with a layer of HfO₂, less this stack's.", "check_against_measurements": "This method missed its check: for six elements, differences between mean shifts were 0.32 V off, where 0.25 was allowed and predicting no change gives 0.44. That supports a large change's direction, and not its size. The other quantities are unchecked. No measured shift was compared for Ce.", "limits": "There is no silicon channel, gate metal or fixed charge, and the layer was put at the interface by hand. The potentials have no explicit long-range electrostatics. PET-MAD's energies favour large dipoles more than r²SCAN's do, so it probably exaggerates differences between layers. The slab's free faces can set its gap. The melt's height is fixed by an assumed volume for each oxide, which the added thickness mostly repeats.", "note": "This is one small glass. Its step scatters from glass to glass by 0.6 to 1.2 V, depending on the layer, so only the mean of many is a prediction. A state's shares are as the DFT code divides it among the atoms, and another division would give other shares.", "zero_of_the_shifts": "The blank only adds HfO₂ to HfO₂, which should shift nothing, yet its vacuum step lies 0.26 ± 0.05 V from that of the stack with no layer, for an unknown cause. So the zero of these shifts is unsure by about that much, and those from the blank were mostly more negative than the measured ones.", "threshold_shift_of_all_cells_V": {"mean": -0.373, "standard_error": 0.055, "cells": 120, "mean_from_the_stack_with_no_layer": -0.098}, "r2SCAN": {"vacuum_step_hafnia_less_silica_eV": -1.004, "slab_gap_eV": 1.284, "highest_filled_state_shares": {"O": 0.92, "Si": 0.01, "Hf": 0.04, "Ce": 0.03, "Ta": 0.0}, "lowest_empty_state_shares": {"O": 0.04, "Si": 0.0, "Hf": 0.0, "Ce": 0.95, "Ta": 0.0}, "threshold_shift_V": -0.891, "largest_force_left_eV_per_angstrom": 0.071, "dopants": {"Ce": {"effective_coordination_number": 5.67, "oxygen_bond_angstrom": 2.278, "share_of_its_oxygens_on_Si": 0.54, "share_of_its_oxygens_on_Hf": 0.43}, "Ta": {"effective_coordination_number": 5.84, "oxygen_bond_angstrom": 1.995, "share_of_its_oxygens_on_Si": 0.15, "share_of_its_oxygens_on_Hf": 0.85}}, "Si_O_Si_bridges": 39, "oxygens_on_one_Si": 18, "O_O_bonds": 0}, "structure_from_the_learned_potentials": {"cell_angstrom": [10.5, 10.5, 30.0], "elements": "O O O O Si Si O Si Si Si Si O O Si O O O O Si O O O Si O O O Si Si O Si Si Si Si O O O O Si O O O Si O Si O O O O Si O O O O O O Si Si O Si O O O O O Si O O O O Si O O Hf O O O O O O O O O O O O O O Hf O Hf O Hf O O Hf O O O O O Hf Hf O Hf O O O O O Hf O Hf Hf Hf O Hf O Hf O Hf O O O O O O Hf Hf Hf O Hf O O O Hf Hf Hf O O O O Hf Hf O Ce Ce Ce O O O O O O O Ta O O O O O O O O O O Ce Ta Ce Ce", "tags": "1110011010111111010010010010010001010111011110111000001101001110101001011121111211222112221122121211212122222221122212121212111222121121211211121111111111111111111111111", "positions_angstrom": [[3.839, 2.292, 12.012], [3.112, 6.422, 13.131], [2.921, 2.344, 14.788], [1.158, 9.436, 7.536], [10.282, 9.322, 8.342], [9.272, 7.425, 13.717], [5.39, 5.237, 12.281], [3.871, 9.848, 6.85], [1.9, 3.095, 15.774], [7.702, 5.45, 6.802], [3.847, 0.163, 9.734], [6.266, 7.861, 11.571], [1.519, 5.728, 11.262], [4.697, 5.946, 13.537], [5.384, 7.35, 14.029], [1.69, 3.108, 10.623], [6.388, 6.367, 6.603], [2.561, 0.555, 10.626], [8.786, 3.986, 9.195], [4.925, 8.612, 6.68], [10.23, 4.525, 9.662], [4.45, 1.598, 9.172], [5.206, 7.167, 7.363], [10.317, 10.115, 12.487], [5.641, 7.363, 8.928], [8.546, 9.056, 5.762], [6.338, 8.385, 13.139], [4.771, 2.083, 7.659], [7.656, 3.997, 6.067], [1.267, 4.576, 10.136], [1.164, 9.407, 5.924], [3.706, 4.853, 8.259], [9.131, 0.048, 6.165], [4.781, 4.593, 9.489], [3.899, 6.18, 7.323], [7.799, 3.56, 10.416], [9.299, 10.493, 7.795], [7.752, 2.223, 13.949], [5.734, 9.858, 13.289], [3.982, 9.627, 15.44], [9.624, 7.906, 7.882], [0.147, 8.856, 11.55], [3.79, 7.244, 10.717], [10.466, 0.983, 13.373], [4.909, 9.653, 10.42], [0.422, 7.996, 5.516], [1.316, 1.627, 12.703], [9.394, 5.885, 14.219], [5.184, 8.021, 10.37], [3.931, 3.467, 7.427], [6.352, 2.299, 7.526], [4.395, 0.877, 6.615], [0.125, 0.099, 5.459], [2.744, 9.601, 5.666], [3.292, 8.095, 18.73], [2.336, 1.936, 11.509], [9.46, 7.758, 6.246], [1.683, 8.312, 11.76], [7.792, 2.586, 6.873], [8.871, 6.288, 6.026], [10.45, 8.069, 14.711], [7.795, 3.673, 14.66], [9.742, 7.634, 12.146], [8.246, 1.367, 5.883], [6.602, 1.06, 16.392], [8.867, 2.793, 8.084], [0.636, 3.809, 14.958], [2.251, 5.004, 8.957], [7.91, 5.144, 8.407], [2.528, 6.94, 11.661], [3.472, 9.816, 8.438], [10.43, 9.242, 9.966], [10.231, 1.037, 16.903], [4.394, 6.051, 17.421], [1.472, 9.506, 24.538], [3.166, 0.824, 19.003], [9.438, 9.556, 16.882], [2.513, 4.517, 16.36], [5.943, 7.849, 18.604], [6.715, 6.008, 24.541], [3.176, 9.504, 20.878], [10.44, 6.125, 16.677], [1.787, 7.755, 22.722], [9.53, 9.511, 24.489], [9.527, 6.015, 24.496], [3.384, 3.815, 18.759], [0.538, 2.491, 20.653], [5.568, 0.758, 24.11], [4.317, 4.265, 22.528], [8.159, 6.011, 23.019], [5.706, 9.423, 20.582], [4.58, 7.751, 20.33], [4.317, 0.758, 22.523], [7.043, 4.26, 22.726], [7.257, 6.022, 19.038], [7.042, 0.759, 22.725], [9.453, 2.83, 16.793], [4.273, 6.018, 24.487], [3.229, 5.983, 20.661], [4.645, 4.972, 14.787], [5.571, 4.259, 24.113], [4.608, 0.756, 20.471], [7.041, 7.76, 22.728], [4.575, 4.301, 20.412], [1.79, 0.758, 22.721], [9.569, 0.759, 22.535], [9.529, 2.509, 24.49], [6.716, 9.51, 24.541], [1.788, 4.262, 22.716], [2.905, 9.507, 23.005], [4.274, 9.51, 24.478], [9.759, 0.736, 20.434], [1.923, 9.602, 19.163], [0.325, 0.757, 24.116], [9.568, 4.262, 22.536], [5.567, 7.759, 24.114], [0.454, 9.489, 20.581], [0.325, 4.258, 24.117], [7.817, 8.141, 13.776], [0.322, 7.756, 24.12], [8.513, 4.294, 19.04], [1.471, 6.004, 24.54], [8.408, 9.58, 20.812], [1.472, 2.511, 24.533], [0.859, 4.071, 18.829], [3.112, 2.54, 20.872], [7.191, 2.546, 19.289], [2.908, 6.009, 23.008], [8.157, 9.51, 23.018], [4.274, 2.51, 24.477], [9.931, 4.326, 20.426], [6.716, 2.509, 24.537], [6.093, 0.818, 19.16], [0.638, 7.888, 18.608], [8.159, 2.509, 23.016], [9.818, 7.722, 20.379], [2.906, 2.511, 23.003], [8.465, 6.041, 20.877], [5.769, 6.07, 20.505], [9.57, 7.756, 22.535], [2.191, 7.264, 16.229], [8.916, 4.584, 16.017], [7.139, 9.538, 19.03], [4.317, 7.758, 22.525], [2.083, 5.891, 18.446], [4.494, 8.215, 16.622], [1.296, 5.875, 14.886], [6.867, 2.416, 17.274], [0.479, 6.054, 20.362], [9.119, 1.868, 13.122], [5.19, 1.643, 15.784], [5.679, 2.594, 20.761], [7.664, 1.064, 15.139], [6.403, 2.21, 13.006], [0.295, 8.332, 16.689], [8.488, 2.441, 20.907], [5.971, 4.238, 18.867], [1.577, 2.17, 17.078], [7.337, 5.456, 16.948], [8.433, 7.743, 18.915], [0.654, 0.855, 18.861], [0.198, 0.8, 14.951], [8.595, 0.83, 18.766], [6.515, 10.057, 17.02], [1.522, 9.703, 17.047], [5.159, 4.228, 16.726], [1.925, 2.464, 19.23], [4.407, 0.979, 13.967], [5.752, 3.521, 11.118]]}, "structure_after_r2SCAN": {"cell_angstrom": [10.5, 10.5, 30.0], "elements": "O O O O Si Si O Si Si Si Si O O Si O O O O Si O O O Si O O O Si Si O Si Si Si Si O O O O Si O O O Si O Si O O O O Si O O O O O O Si Si O Si O O O O O Si O O O O Si O O Hf O O O O O O O O O O O O O O Hf O Hf O Hf O O Hf O O O O O Hf Hf O Hf O O O O O Hf O Hf Hf Hf O Hf O Hf O Hf O O O O O O Hf Hf Hf O Hf O O O Hf Hf Hf O O O O Hf Hf O Ce Ce Ce O O O O O O O Ta O O O O O O O O O O Ce Ta Ce Ce", "tags": "1110011010111111010010010010010001010111011110111000001101001110101001011121111211222112221122121211212122222221122212121212111222121121211211121111111111111111111111111", "positions_angstrom": [[3.833, 2.316, 11.935], [3.162, 6.46, 13.07], [2.941, 2.49, 14.634], [1.158, 9.436, 7.536], [10.282, 9.322, 8.342], [9.272, 7.469, 13.618], [5.419, 5.306, 12.17], [3.871, 9.848, 6.85], [1.917, 3.217, 15.623], [7.702, 5.45, 6.802], [3.845, 0.168, 9.722], [6.307, 7.894, 11.509], [1.53, 5.748, 11.253], [4.753, 6.0, 13.434], [5.413, 7.418, 13.936], [1.659, 3.117, 10.586], [6.388, 6.367, 6.603], [2.55, 0.558, 10.599], [8.786, 3.986, 9.195], [4.925, 8.612, 6.68], [10.222, 4.557, 9.651], [4.45, 1.598, 9.172], [5.206, 7.167, 7.363], [10.285, 10.132, 12.429], [5.641, 7.363, 8.928], [8.546, 9.056, 5.762], [6.376, 8.455, 13.056], [4.771, 2.083, 7.659], [7.656, 3.997, 6.067], [1.254, 4.597, 10.124], [1.164, 9.407, 5.924], [3.706, 4.853, 8.259], [9.131, 0.048, 6.165], [4.791, 4.616, 9.46], [3.899, 6.18, 7.323], [7.826, 3.539, 10.415], [9.299, 10.493, 7.795], [7.772, 2.294, 13.799], [5.787, 9.926, 13.198], [3.98, 9.699, 15.274], [9.624, 7.906, 7.882], [0.154, 8.872, 11.518], [3.782, 7.301, 10.668], [10.442, 1.017, 13.274], [4.926, 9.685, 10.41], [0.422, 7.996, 5.516], [1.323, 1.626, 12.649], [9.388, 5.937, 14.12], [5.195, 8.053, 10.34], [3.931, 3.467, 7.427], [6.352, 2.299, 7.526], [4.395, 0.877, 6.615], [0.125, 0.099, 5.459], [2.744, 9.601, 5.666], [3.413, 8.257, 18.496], [2.329, 1.952, 11.454], [9.46, 7.758, 6.246], [1.683, 8.33, 11.793], [7.792, 2.586, 6.873], [8.871, 6.288, 6.026], [10.468, 8.131, 14.571], [7.843, 3.732, 14.521], [9.728, 7.643, 12.048], [8.246, 1.367, 5.883], [6.605, 1.158, 16.226], [8.867, 2.793, 8.084], [0.626, 3.904, 14.834], [2.251, 5.004, 8.957], [7.91, 5.144, 8.407], [2.54, 6.973, 11.618], [3.472, 9.816, 8.438], [10.47, 9.258, 9.948], [10.272, 1.101, 16.799], [4.412, 6.147, 17.282], [1.575, 9.638, 24.321], [3.287, 0.946, 18.787], [9.431, 9.616, 16.744], [2.542, 4.643, 16.179], [6.051, 7.94, 18.392], [6.818, 6.14, 24.323], [3.287, 9.629, 20.656], [10.473, 6.238, 16.549], [1.89, 7.888, 22.504], [9.633, 9.643, 24.271], [9.629, 6.147, 24.278], [3.516, 3.907, 18.534], [0.65, 2.623, 20.463], [5.67, 0.89, 23.892], [4.42, 4.397, 22.311], [8.262, 6.143, 22.802], [5.82, 9.529, 20.358], [4.689, 7.874, 20.117], [4.42, 0.89, 22.306], [7.145, 4.392, 22.508], [7.349, 6.145, 18.832], [7.144, 0.891, 22.507], [9.502, 2.888, 16.644], [4.376, 6.15, 24.269], [3.321, 6.111, 20.4], [4.749, 5.029, 14.683], [5.674, 4.392, 23.895], [4.721, 0.877, 20.257], [7.144, 7.892, 22.51], [4.682, 4.418, 20.208], [1.893, 0.89, 22.504], [9.672, 0.892, 22.317], [9.632, 2.641, 24.272], [6.819, 9.642, 24.324], [1.89, 4.394, 22.498], [3.008, 9.639, 22.788], [4.377, 9.643, 24.261], [9.864, 0.853, 20.245], [2.023, 9.733, 18.975], [0.427, 0.89, 23.898], [9.671, 4.394, 22.318], [5.669, 7.891, 23.896], [0.563, 9.607, 20.397], [0.428, 4.39, 23.899], [7.84, 8.213, 13.716], [0.425, 7.889, 23.902], [8.643, 4.424, 18.783], [1.574, 6.136, 24.322], [8.513, 9.71, 20.591], [1.574, 2.644, 24.315], [0.982, 4.208, 18.647], [3.221, 2.669, 20.653], [7.304, 2.674, 19.092], [3.01, 6.141, 22.79], [8.26, 9.642, 22.8], [4.377, 2.642, 24.26], [10.032, 4.451, 20.209], [6.818, 2.641, 24.319], [6.241, 0.935, 18.996], [0.756, 8.007, 18.443], [8.262, 2.641, 22.798], [9.923, 7.845, 20.184], [3.009, 2.643, 22.786], [8.57, 6.15, 20.652], [5.867, 6.194, 20.31], [9.672, 7.888, 22.318], [2.229, 7.39, 16.081], [8.955, 4.641, 15.895], [7.251, 9.637, 18.816], [4.419, 7.89, 22.308], [2.181, 6.028, 18.274], [4.581, 8.245, 16.448], [1.303, 5.979, 14.75], [6.912, 2.519, 17.083], [0.587, 6.181, 20.173], [9.124, 1.921, 12.961], [5.168, 1.73, 15.681], [5.788, 2.718, 20.555], [7.632, 1.124, 14.957], [6.41, 2.278, 12.877], [0.32, 8.434, 16.544], [8.604, 2.579, 20.683], [6.09, 4.358, 18.694], [1.626, 2.288, 16.925], [7.352, 5.554, 16.759], [8.544, 7.855, 18.708], [0.778, 0.967, 18.719], [0.152, 0.848, 14.844], [8.728, 0.945, 18.54], [6.527, 10.16, 16.855], [1.505, 9.854, 16.863], [5.179, 4.252, 16.603], [2.024, 2.583, 19.037], [4.364, 0.987, 13.894], [5.768, 3.522, 11.066]]}, "run_times": ["melt and quench of 2 cells with the learned potential PET-MAD, 64 runs (169 atoms): 2,068 to 5,326 s each on 4 vCPUs (AMD EPYC, Intel Xeon).", "r²SCAN relaxation, 127 runs (169 atoms): 461 to 5,617 s each on 16 vCPUs (AMD EPYC, Intel Xeon).", "HSE06 single point, 4 runs (169 atoms): 771 to 1,297 s each on 16 vCPUs (AMD EPYC, Intel Xeon)."]}